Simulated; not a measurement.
{"series": "Loss of Me from AlMeZ2 as a radical, in the gas", "what_changes": "the ligand Z, which stays", "about": "These values are gathered from the members' own records, and the series may have further members that aren't given here. A pair of members is compared in the methods that have both. The methods disagree on it if two put it in opposite orders, each by more than any stated margin, and it's otherwise too close to tell if one is within that margin. Signs are counted likewise. A percentage is null where the mean size is within the margin. Agreement between methods doesn't show that they're right.", "quantities": [{"quantity": "the reaction's enthalpy at 298 K, in kJ/mol", "methods_and_checks": ["Single points, in Gaussian bases, on PBE0-D3(BJ) structures, with shared vibrational and spin–orbit terms. CCSD(T) is in a triple-zeta basis, with MP2's correction to quadruple zeta. A member may never have been made. The check that follows covers only the members that are marked as within it. On 36 measured main-group bond enthalpies (nearly all to H, halogens or alkyls, and none of them to Ga or In), ωB97M-V is off by a mean of 10 kJ/mol (3.1%), and passes the marks that were set beforehand."], "members": [{"member": "AlH2Me (Z = H)", "ωB97M-V": 354.3, "PBE0-D3(BJ)": 331.4, "r²SCAN-D4": 318.8, "ωB97M(2)": 350.1, "CCSD(T)": 341.9}, {"member": "AlMe3 (Z = Me)", "ωB97M-V": 356.5, "PBE0-D3(BJ)": 332.0, "r²SCAN-D4": 319.8, "ωB97M(2)": 351.7, "CCSD(T)": 344.5}, {"member": "AlMeF2 (Z = F)", "ωB97M-V": 366.4, "PBE0-D3(BJ)": 343.7, "r²SCAN-D4": 330.1, "ωB97M(2)": 355.4, "CCSD(T)": 353.9}, {"member": "AlMeCl2 (Z = Cl)", "ωB97M-V": 359.0, "PBE0-D3(BJ)": 336.8, "r²SCAN-D4": 323.3, "ωB97M(2)": 353.5, "CCSD(T)": 348.4}, {"member": "AlMe(NH2)2 (Z = NH2, amido)", "ωB97M-V": 369.4, "PBE0-D3(BJ)": 342.1, "r²SCAN-D4": 328.9, "ωB97M(2)": 358.8, "CCSD(T)": 353.4}, {"member": "AlMe(NMe2)2 (Z = NMe2, dimethylamido)", "ωB97M-V": 367.5, "PBE0-D3(BJ)": 339.5, "r²SCAN-D4": 323.9, "ωB97M(2)": 356.7, "CCSD(T)": 350.4}, {"member": "AlMe(OH)2 (Z = OH, hydroxo)", "ωB97M-V": 362.7, "PBE0-D3(BJ)": 338.6, "r²SCAN-D4": 324.0, "ωB97M(2)": 354.9, "CCSD(T)": 350.9}, {"member": "AlMe(OMe)2 (Z = OMe, methoxo)", "ωB97M-V": 366.1, "PBE0-D3(BJ)": 340.3, "r²SCAN-D4": 326.4, "ωB97M(2)": 355.4, "CCSD(T)": 351.6}], "agreement": {"margin": 4.0, "all methods": {"on_each_member's_sign": {"agree": 8, "disagree": 0}, "on_each_pair's_order": {"agree": 8, "disagree": 0, "too_close_to_tell": 20}}, "PBE0-D3(BJ) against ωB97M-V": {"on_each_member's_sign": {"agree": 8, "disagree": 0}, "on_each_pair's_order": {"agree": 13, "disagree": 0, "too_close_to_tell": 15}, "mean_difference": -24.7, "mean_absolute_difference_as_percent_of_the_mean_size": 6.8, "mean_absolute_difference_in_changes_between_members_as_percent_of_their_mean_size": 39.0}, "r²SCAN-D4 against ωB97M-V": {"on_each_member's_sign": {"agree": 8, "disagree": 0}, "on_each_pair's_order": {"agree": 14, "disagree": 0, "too_close_to_tell": 14}, "mean_difference": -38.3, "mean_absolute_difference_as_percent_of_the_mean_size": 10.6, "mean_absolute_difference_in_changes_between_members_as_percent_of_their_mean_size": 49.9}, "ωB97M(2) against ωB97M-V": {"on_each_member's_sign": {"agree": 8, "disagree": 0}, "on_each_pair's_order": {"agree": 8, "disagree": 0, "too_close_to_tell": 20}, "mean_difference": -8.18, "mean_absolute_difference_as_percent_of_the_mean_size": 2.3, "mean_absolute_difference_in_changes_between_members_as_percent_of_their_mean_size": 51.5}, "CCSD(T) against ωB97M-V": {"on_each_member's_sign": {"agree": 8, "disagree": 0}, "on_each_pair's_order": {"agree": 13, "disagree": 0, "too_close_to_tell": 15}, "mean_difference": -13.4, "mean_absolute_difference_as_percent_of_the_mean_size": 3.7, "mean_absolute_difference_in_changes_between_members_as_percent_of_their_mean_size": 39.8}}}, {"quantity": "the length of the bond that breaks, in Å", "methods_and_checks": ["Relaxed in PBE0-D3(BJ), in the DFT code. On 33 measured gas-phase bond lengths, PBE0-D3(BJ) is off by a mean of 0.009 Å (0.5%), and passes the marks that were set beforehand."], "members": [{"member": "AlH2Me (Z = H)", "PBE0-D3(BJ)": 1.949}, {"member": "AlMe3 (Z = Me)", "PBE0-D3(BJ)": 1.958}, {"member": "AlMeF2 (Z = F)", "PBE0-D3(BJ)": 1.924}, {"member": "AlMeCl2 (Z = Cl)", "PBE0-D3(BJ)": 1.927}, {"member": "AlMe(NH2)2 (Z = NH2, amido)", "PBE0-D3(BJ)": 1.948}, {"member": "AlMe(NMe2)2 (Z = NMe2, dimethylamido)", "PBE0-D3(BJ)": 1.952}, {"member": "AlMe(OH)2 (Z = OH, hydroxo)", "PBE0-D3(BJ)": 1.938}, {"member": "AlMe(OMe)2 (Z = OMe, methoxo)", "PBE0-D3(BJ)": 1.937}]}]}